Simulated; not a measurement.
{"formula": "NbO2", "space_group": "I4_1/a", "property": "core-level binding energy in X-ray photoemission", "of": {"line": "O 1s"}, "method": {"name": "HSE06 without the valence electrons' spin–orbit coupling, with a core electron taken out of one atom in a supercell of 96 atoms, and the valence electrons relaxed (ΔSCF)", "program": "dft", "known_error": "In our tests without moments, this calculation in HSE06 missed 25 measured lines of B to Ti by 0.45 eV on average, mostly on the low side."}, "notes": ["The hole leaves the supercell charged. The DFT code adds 0.20 eV for its periodic images, with the electrons' permittivity of 9.6 to 9.8 that it gives in r²SCAN.", "Counted from the valence band's top, an energy tells as much of that top as of the atom's charge, and a spectrum that is counted from the Fermi level would lie higher.", "The sites of O are numbered as the structure lists them, and a value without a site is the mean over its atoms.", "The energies are the calculation's own, with no measured line to set their scale. In the supercell, the DFT code's search for a lower state of the electrons was off. Satellites, vibrations and surfaces are left out."], "values": {"binding_energy_from_the_valence_band_top_eV": 529.1, "binding_energy_from_the_valence_band_top_by_site_eV": {"O1": 529.29, "O2": 528.95, "O3": 529.21, "O4": 528.95}, "counted_from": "the valence band's top"}, "structure": {"origin_choice": 2, "cell": {"a": 13.728, "c": 5.99}, "sites": [["Nb", "16f", 0.114, 0.1245, 0.4736], ["Nb", "16f", 0.1251, 0.3845, 0.2205], ["O", "16f", 0.0127, 0.3743, 0.9899], ["O", "16f", 0.0258, 0.3757, 0.5031], ["O", "16f", 0.125, 0.0129, 0.2573], ["O", "16f", 0.125, 0.0239, 0.7486]], "relaxed_in": "r²SCAN", "starting_structure": "a measured one from the Crystallography Open Database"}, "ground_state": {"method": "r²SCAN", "program": "dft", "energy_above_hull_meV_per_atom": 0, "magnetic_order": "none"}, "notes_on_the_results": {"notes": ["The same calculation in plain r²SCAN gives a mean of 530.19 eV. Part of that difference is the core's own, and alike in all of the element's crystals.", "The remaining notes are on the crystal's structure and ground state.", "At its size, the gap in r²SCAN is typically 20 to 40% too narrow, by our tests, and can be under half the real one."]}, "run_times": {"this_property": ["HSE06 single point (48 atoms, 16 k-points): 86 s on 16 vCPUs (AMD EPYC).", "r²SCAN DFPT permittivity and Born charges with their ground state (48 atoms, 81 k-points, 81-point k-mesh for the density and further k-points of its own for the field's response): 63 s on 16 vCPUs (AMD EPYC).", "pydefect, image-charge correction: 2 s on 4 vCPUs (AMD EPYC).", "HSE06 ΔSCF core-level binding energy from a ground state and a spin-polarised core-hole run, 4 runs (96 atoms, 8 k-points): 38 to 79 min each on 32 vCPUs, summing to 4.1 h.", "r²SCAN single point (48 atoms, 16 k-points): 23 s on 4 vCPUs (AMD EPYC).", "r²SCAN ΔSCF core-level binding energy from a ground state and a spin-polarised core-hole run, 4 runs (96 atoms, 8 k-points): 3.4 to 4.7 min each on 16 vCPUs (AMD EPYC), summing to 16 min.", "Together these used 138 vCPU-hours."]}}